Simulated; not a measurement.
{"formula": "Ga2Al2As2O9", "space_group": "Pbam", "property": "point defect", "of": {"defect": "Ga on Al's site"}, "method": {"name": "r²SCAN supercell at one k-point, searched from several starting structures in PBEsol, corrected for its size, and set against HSE06's band edges", "program": "VASP 6.6.1, with our DFT code for the band edges and the permittivity, and pydefect 0.10.1 for the correction"}, "notes": ["Charges from +2 to −2 were calculated, in a supercell of 60 atoms whose images lie 9.6 Å apart. There, at one mean-value k-point, away from Γ, VASP relaxed 17 defect structures with PBEsol, and then, with r²SCAN, the best at each charge that the defect held. A relaxation stops, often at its first step in the second functional, once it is predicted to gain under 4 meV more in the first or 8 meV in the second, and that gain is counted. One that runs out of steps may have up to 50 meV left. The size correction (after Kumagai and Oba) uses a static permittivity of 10.0 to 11.3 by axis.", "O₂ is taken as no richer than at 1000 K and 1 bar, and all else is at 0 K.", "An electron that might trap itself beside it wasn't sought. Only the nearest neighbours are listed, so longer bonds may be left out. HSE06 often makes so wide a gap too narrow, by a few tenths of an eV or, in the widest, by over 2 eV, so levels may lie further from one edge or both than is given, and one just inside the true gap may be missed. The edges' error also passes into the formation energies of charged states, and of those with a shallow or localised carrier.", "The remaining notes are on the crystal's structure and ground state.", "The gap in r²SCAN is typically 20 to 30% too narrow, by our tests."], "caution": "Some of these results are doubtful; see the notes after them.", "values": {"host_band_gap_eV": 5.0, "stable_charges": [0], "further_charges_may_be_stable": true, "transition_levels": [], "formation_energy_with_fermi_level_at_valence_band_top_eV": {"0": 0.24}, "formation_energy_with_fermi_level_in_mid_gap_eV": 0.24, "growth_for_these_energies": {"favours_the_defect": "most", "chemical_potentials_from_elements_at_0_K_eV": {"Ga": -2.9, "Al": -6.03}, "in_equilibrium_with": ["solid Ga₂O₃ from the Materials Project", "solid As₂O₃ from the Materials Project"]}, "opposite_growth": {"chemical_potentials_from_elements_at_0_K_eV": {"Ga": -2.0, "Al": -5.04}, "in_equilibrium_with": ["solid Al₄As₂O₉ (structure by analogy)"], "adds_to_formation_energy_eV": 0.08}}, "structure": {"cell": {"a": 7.787, "b": 7.935, "c": 5.645}, "sites": [["Ga", "4g", 0.1559, 0.3376, 0], ["Al", "4e", 0, 0, 0.245], ["As", "4h", 0.1892, 0.6851, 0.5], ["O", "2c", 0, 0.5, 0], ["O", "4g", 0.1177, 0.8988, 0], ["O", "4h", 0.1354, 0.9082, 0.5], ["O", "8i", 0.1501, 0.1942, 0.2664]], "relaxed_in": "r²SCAN", "starting_structure": "a guess, made by putting other elements into another crystal's structure, and relaxing or resizing it with learned potentials"}, "ground_state": {"method": "r²SCAN", "program": "our DFT code", "energy_above_hull_meV_per_atom": 0, "magnetic_order": "none"}, "notes_on_the_results": {"notes": ["Aligned by the mean electrostatic potential, HSE06's valence-band top lies 0.58 eV below r²SCAN's, and its conduction-band bottom 0.35 eV above r²SCAN's, whose gap is 4.07 eV with the supercell's settings. Unless it is said below, a deep level stays put while those edges move, so its depth changes by that edge's shift.", "At a charge of 0, it has 6 O at 1.92 to 2.00 Å, where Al had 6 O at 1.84 to 1.94 Å. At a charge of −2, it has 6 O at 1.86 to 2.11 Å, where Al had 6 O at 1.84 to 1.94 Å. At a charge of +1 the defect has the localised hole. 37% of its orbital is on one As, with 41% in all on three O nearby. The As's 3 bonds to O, of 1.82 Å, shorten by 0.08 Å. The As moves 0.19 Å relative to those neighbours.", "The following capture's numbers are only for information, and aren't settled, since the energy of one of its two charges isn't. At a charge of +1 the defect can capture an electron from the conduction-band bottom, which frees 4.33 eV. The atoms then move, by 2.5 amu^½ Å in mass-weighted distance, and give 1.13 eV to phonons, so the emission peaks at 3.20 eV. Of that relaxation, 0.39 eV is the correction for the cell's size, mostly for the ions' polarisation beyond it. The motion and its forces are only those within the cell. By the forces that set off that motion, the phonons' mean energy is 73 meV, and so the Huang–Rhys factor is 15. That makes the band 0.68 eV wide at half its height in the cold, and 0.72 eV at 300 K. The two states' parabolas cross 2.3 eV up, which is the classical barrier to capture without light. Any error in HSE06's gap passes into these energies.", "These further numbers aren't settled. With a calculated band mass of 3.6 free-electron masses, a hydrogen-like model would bind the hole at a charge of −1 by roughly 1.7 eV, though it doesn't hold for so tight an orbit.", "At a charge of −2, but for the move of the conduction-band bottom to HSE06's, electrons are bound hardly more deeply than in the perfect crystal, if at all, and may lie on the host. So that charge isn't counted. A hole traps itself beside it by 0.67 eV, and in the perfect crystal by 0.68 eV, so the defect hardly binds it, and the energy and levels at a charge of +1 aren't counted. Whether a charge more negative than 0 is stable isn't known, since that turns on an energy that this method can't give.", "These numbers aren't settled, and are only for information. With the Fermi level at the valence-band top, the formation energy came out at 2.40 eV at a charge of +2, −0.43 eV at +1 and 9.55 eV at −2. A localised carrier's energy is from an orbital of the distorted cell without it, and moves with its band edge from r²SCAN to HSE06. Counted from the valence-band top, the runs put the level (+1/0) at 0.67 eV and the level (0/−2) at 4.66 eV."], "on_the_method": {"known_error": "This sort of defect wasn't checked systematically, but donors' levels deeper than 0.1 eV were 0.4 eV from measured ones on average, and anion vacancies' 0.6 eV; formation energies were 0.5 eV off for Schottky and Frenkel pairs, nearly all in halides, and a like calculation of neutral oxygen vacancies was 0.8 eV off."}}, "run_times": {"this_property": ["Our DFT code, r²SCAN single point (30 atoms, 24 k-points): 20 s on 4 vCPUs (Intel Xeon).", "Our DFT code, HSE06 single point with band energies (30 atoms, 16 k-points, bands at 2 k-points): 2.4 min on 16 vCPUs (Intel Xeon).", "Our DFT code, r²SCAN single point with band energies (30 atoms, 54 k-points, bands at 4 k-points): 34 s on 4 vCPUs (Intel Xeon).", "Our DFT code, r²SCAN DFPT Γ-point phonons, permittivity and Born charges with their ground state (30 atoms, 24 k-points, further k-points of its own for the field's response): 80 s on 16 vCPUs (Intel Xeon).", "pydefect, finite-size charge corrections, 21 runs: 2 to 4 s each on 4 vCPUs, summing to 50 s.", "Its runs, timed or not, include those on the perfect crystal, and any on an element, but not those behind its hull of competing phases."]}}